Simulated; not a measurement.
{"material": "amorphous Cu₅₁La₄₉", "family": "amorphous metals", "design": {"base": "Cu", "second": "La", "second_percent": 49, "third": null, "third_percent": 0, "fourth": null, "fourth_percent": 0}, "nominal_atomic_percent": {"Cu": 51.0, "La": 49.0}, "method": "One cell of this glass, which learned potentials quenched from the melt and DFT then relaxed. One cell's values scatter about the glass's. So fast a quench leaves more disorder than a real glass has, and the composition may really crystallise or unmix. VASP then calculated the cells in r²SCAN at one k-point, without spin. A cell counts as relaxed if no force is over 0.15 eV/Å. For the moduli, our DFT code relaxed the atoms of this cell further, to a tolerance of 0.01 eV/Å, in r²SCAN at one k-point, at VASP's volume and with spin treated as in VASP. Atoms moved by up to 0.91 Å, so the moduli are of a slightly different structure from the other values'. Our DFT code then relaxed the atoms again under each of six strains, at ±1%. A cell gives no moduli if an atom then moves by over 0.15 Å. One k-point is coarse for a metal, so a finer mesh could move the moduli either way. The moduli are Voigt's averages, an upper bound. Neighbours are counted within the mean of their solid-angle shells, and their means are over the atoms. The mean bond length averages each kind of bond's median. The formation energy is from the elements' crystals and molecules, whose runs had their own cutoff and k-meshes, with no correction.", "check_against_measurements": {"summary": "Against measurements on amorphous metals, this method's mean error, and its root-mean-square error in a change, were: density 3% high and 9% (31 cases); Young's modulus 9% low and 17% (58 cases, and 2 with no value). Over amorphous materials of all sorts, they were 1% high and 2% for 50 bond lengths, and 1% high and 13% for 53 coordination numbers. No formation energy or thermal conductivity was compared. Magnetisations were compared almost only for alloys rich in Fe, Co and Ni. The spins start parallel, so a dilute alloy can keep a moment here and really be no ferromagnet, as Co₄₅Y₅₅ did, with 0.12 T. Moduli for which DFT relaxed the atoms under strain, as here, weren't compared with measurements. In those that were, a learned potential proposed how the atoms shift, which relaxes them less fully, and so gives stiffer values. So this record's method is probably further below measured moduli, on average, than that comparison shows.", "properties": {"density": {"bar": "missed, with an error in a change of 9%, against a bar of 5.5% and 80% for predicting no change", "least_change_taken_as_resolved": "10%"}, "Young's modulus": {"bar": "unchecked", "least_change_taken_as_resolved": "22%"}}}, "atoms_in_the_cell": {"Cu": 51, "La": 49}, "density_g_per_cm3": 6.828, "youngs_modulus_gpa": 26.983, "mean_coordination": 11.48, "mean_bond_length_angstrom": 3.216, "formation_energy_ev_per_atom": -0.073, "bulk_modulus_gpa": 44.124, "shear_modulus_gpa": 9.65, "failures": [], "structure_from_the_learned_potential": {"cubic_cell_side_angstrom": 13.461, "positions_angstrom": {"Cu": [[10.271, 11.803, 2.644], [3.476, 12.452, 9.386], [9.143, 0.433, 10.525], [6.925, 3.424, 4.538], [7.36, 3.353, 10.492], [0.548, 7.77, 8.394], [2.957, 8.055, 3.019], [4.608, 3.034, 9.948], [0.808, 9.5, 3.117], [0.926, 11.624, 1.785], [2.914, 4.413, 11.47], [11.697, 7.547, 7.034], [3.683, 12.594, 11.899], [10.988, 0.934, 11.965], [1.307, 12.201, 12.755], [6.831, 8.356, 9.082], [12.457, 5.124, 12.656], [12.433, 1.759, 9.801], [8.332, 1.572, 5.439], [10.974, 6.084, 2.973], [9.405, 10.148, 11.893], [10.304, 6.039, 0.526], [7.699, 5.41, 5.875], [0.917, 0.069, 8.923], [8.395, 1.98, 12.456], [13.048, 4.688, 3.112], [5.906, 7.984, 12.936], [12.395, 6.0, 5.053], [3.774, 8.087, 11.509], [7.135, 0.204, 7.318], [10.445, 9.964, 7.041], [10.76, 12.047, 11.147], [0.83, 2.652, 8.505], [13.05, 13.211, 11.288], [12.236, 10.363, 2.073], [12.861, 2.406, 12.338], [0.298, 4.07, 10.701], [8.534, 9.727, 3.763], [12.913, 2.17, 3.323], [6.027, 6.339, 7.649], [7.746, 11.66, 2.516], [4.266, 3.034, 5.4], [6.355, 10.774, 4.489], [9.977, 6.414, 5.567], [12.966, 9.721, 7.165], [2.103, 5.684, 3.007], [10.836, 0.757, 3.649], [4.485, 8.969, 5.336], [7.303, 10.092, 13.386], [11.649, 6.143, 10.431], [11.588, 7.478, 12.465]], "La": [[12.474, 10.357, 12.728], [12.689, 1.256, 6.347], [10.354, 3.669, 11.098], [8.142, 5.921, 3.064], [11.744, 12.43, 8.56], [3.306, 10.976, 3.721], [5.559, 5.822, 10.565], [9.052, 6.057, 8.376], [2.04, 1.543, 11.043], [3.303, 1.275, 7.503], [4.74, 3.221, 2.569], [7.608, 8.48, 6.224], [6.157, 0.468, 10.267], [5.539, 10.326, 11.084], [6.371, 3.289, 7.445], [2.007, 0.706, 3.904], [10.384, 3.666, 4.819], [8.457, 11.085, 9.152], [5.967, 8.873, 2.351], [1.813, 11.536, 6.841], [4.701, 5.997, 4.929], [5.362, 11.238, 7.325], [2.69, 0.484, 0.965], [8.596, 7.49, 11.697], [1.373, 3.872, 5.19], [9.47, 1.92, 8.177], [11.002, 3.301, 1.177], [2.72, 4.914, 8.456], [3.807, 8.264, 8.37], [12.498, 4.89, 7.964], [2.772, 9.76, 0.35], [12.353, 0.1, 1.072], [1.257, 3.712, 0.798], [1.499, 10.706, 10.211], [5.714, 0.347, 4.626], [1.339, 7.76, 5.551], [3.911, 6.162, 0.598], [13.316, 7.189, 1.57], [7.5, 4.872, 0.032], [5.474, 12.523, 0.98], [8.821, 12.652, 13.259], [8.234, 1.525, 2.307], [11.439, 8.958, 9.66], [9.102, 12.233, 5.37], [9.692, 8.984, 1.259], [12.77, 11.772, 4.565], [5.334, 2.608, 12.795], [11.268, 8.749, 4.482], [1.074, 6.911, 11.26]]}}, "structure_relaxed_by_dft": {"cubic_cell_side_angstrom": 13.469, "positions_angstrom": {"Cu": [[10.249, 11.834, 2.694], [3.282, 12.44, 9.387], [8.823, 0.586, 10.712], [6.764, 3.527, 4.449], [7.521, 2.894, 10.432], [0.431, 7.806, 8.403], [2.928, 8.083, 3.024], [4.732, 2.866, 10.02], [0.811, 9.617, 3.076], [0.98, 11.74, 1.746], [3.393, 4.169, 11.876], [11.702, 7.515, 7.015], [3.684, 12.595, 11.898], [10.923, 0.907, 11.877], [1.329, 12.353, 12.73], [6.863, 8.294, 9.121], [12.377, 5.375, 12.645], [12.396, 1.729, 9.802], [8.098, 1.775, 5.524], [10.985, 6.047, 2.933], [9.629, 10.029, 11.926], [10.399, 6.18, 0.504], [7.742, 5.286, 5.968], [0.858, 0.03, 9.001], [8.694, 2.023, 12.789], [13.114, 4.749, 3.122], [5.909, 7.943, 12.935], [12.4, 5.968, 5.077], [3.864, 7.835, 11.455], [7.06, 0.139, 7.196], [10.358, 9.972, 6.929], [10.586, 12.14, 11.043], [0.817, 2.63, 8.613], [13.015, 13.225, 11.255], [12.26, 10.468, 2.018], [12.839, 2.265, 12.284], [0.063, 4.066, 10.752], [8.633, 9.85, 3.859], [12.937, 2.257, 3.285], [6.159, 6.255, 7.73], [7.696, 11.784, 2.712], [4.283, 3.026, 5.211], [6.39, 10.79, 4.618], [9.995, 6.376, 5.593], [12.859, 9.713, 7.088], [2.15, 5.714, 2.968], [10.941, 0.776, 3.568], [4.512, 9.012, 5.391], [7.339, 10.001, 13.277], [11.745, 6.223, 10.364], [11.468, 7.71, 12.346]], "La": [[12.511, 10.522, 12.68], [12.72, 1.455, 6.385], [10.339, 3.752, 11.128], [8.125, 6.092, 3.265], [11.697, 12.404, 8.483], [3.336, 10.964, 3.719], [5.837, 5.585, 10.605], [9.216, 5.954, 8.34], [2.088, 1.578, 11.061], [3.123, 1.221, 7.327], [4.669, 3.405, 2.418], [7.676, 8.507, 6.28], [5.969, 0.234, 9.977], [5.418, 10.259, 11.074], [6.23, 3.197, 7.416], [1.892, 0.706, 3.943], [10.407, 3.646, 4.75], [8.365, 11.137, 9.158], [6.013, 8.926, 2.383], [1.671, 11.476, 6.811], [4.703, 6.074, 5.053], [5.214, 11.168, 7.362], [2.822, 0.55, 1.059], [8.519, 7.455, 11.622], [1.533, 4.042, 5.191], [9.523, 1.874, 8.217], [11.048, 3.372, 1.112], [2.812, 4.741, 8.817], [3.862, 8.127, 8.454], [12.581, 4.899, 7.941], [2.797, 9.816, 0.321], [12.325, 0.146, 1.043], [1.123, 3.846, 0.65], [1.417, 10.572, 10.164], [5.573, 0.298, 4.565], [1.398, 7.839, 5.565], [3.925, 6.219, 0.606], [13.382, 7.315, 1.536], [7.672, 4.929, 0.301], [5.503, 12.307, 0.879], [8.858, 12.539, 13.349], [8.189, 1.524, 2.424], [11.291, 9.0, 9.556], [9.117, 12.405, 5.378], [9.695, 9.069, 1.315], [12.73, 11.824, 4.556], [5.689, 2.281, 12.707], [11.344, 8.696, 4.419], [1.087, 6.916, 11.237]]}}, "run_times": ["tight r²SCAN relaxation in our DFT code, 6 runs (100 atoms): 145 to 312 s each on 16 vCPUs (AMD EPYC, Intel Xeon).", "r²SCAN relaxations in our DFT code at a strain of each sign, 20 runs (100 atoms): 118 to 633 s each on 16 vCPUs (AMD EPYC, Intel Xeon)."]}